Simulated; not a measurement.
{"material": "amorphous Si₈₈Al₁₂ oxynitride with 37% N", "nominal_atomic_percent": {"Al": 4.55, "N": 22.97, "O": 39.11, "Si": 33.37}, "how_its_cells_were_made": "The learned potential PET-MAD-S 1.6 cooled 6 melts of about 100 atoms (starting temperature 4100 to 4500 K) at 90 to 99 K/ps, with its pressure corrected to DFT's, to 45% of their starting temperature, and then to 300 K in a few ps. VASP, in r²SCAN+rVV10 without spin, then relaxed each glass's atoms and volume at 0 K. Springs kept the hot anions from pairing. So fast a quench leaves more disorder than a real glass has, and the composition may really crystallise or unmix.", "cell": "Number 1 of 6. One cell's values scatter about the glass's.", "atoms_in_the_cell": {"Al": 5, "N": 23, "O": 39, "Si": 33}, "structure": {"method": "A learned potential's quench, last relaxed in r²SCAN+rVV10 by our DFT code.", "cubic_cell_side_angstrom": 10.622, "positions_angstrom": {"Al": [[7.85, 1.84, 4.86], [10.44, 3.08, 5.44], [9.86, 7.64, 8.16], [5.67, 3.45, 3.83], [4.15, 9.03, 5.18]], "N": [[1.09, 7.78, 7.82], [3.5, 7.92, 6.51], [8.05, 0.01, 5.2], [2.55, 9.41, 4.14], [1.01, 0.46, 2.54], [6.13, 8.45, 5.81], [7.68, 1.92, 0.53], [10.0, 4.85, 5.85], [3.75, 4.08, 10.35], [6.72, 1.85, 3.27], [6.38, 2.83, 5.72], [6.38, 10.27, 2.11], [5.72, 8.28, 0.28], [4.77, 0.14, 9.85], [9.96, 0.9, 9.83], [5.24, 0.06, 4.89], [4.33, 3.56, 2.49], [6.02, 0.49, 7.19], [3.05, 9.33, 1.24], [3.85, 0.91, 2.74], [0.75, 7.54, 5.25], [10.09, 5.91, 0.86], [8.48, 7.0, 7.01]], "O": [[8.22, 8.22, 1.57], [1.86, 1.98, 10.21], [7.97, 4.24, 7.49], [7.46, 10.28, 9.34], [5.92, 7.6, 8.26], [10.28, 8.98, 3.48], [0.4, 5.33, 3.51], [4.68, 5.95, 1.64], [9.93, 2.44, 3.85], [8.97, 0.28, 2.22], [9.31, 3.65, 9.89], [3.6, 8.44, 9.15], [1.13, 1.29, 7.8], [5.39, 3.76, 8.05], [7.96, 6.87, 10.05], [10.37, 2.6, 1.31], [1.62, 10.03, 9.44], [2.13, 4.96, 1.57], [1.49, 7.28, 2.3], [3.86, 5.95, 8.31], [3.59, 1.39, 6.8], [9.31, 1.91, 6.16], [0.24, 9.15, 1.03], [1.48, 2.75, 5.74], [1.94, 5.61, 5.99], [1.8, 2.82, 3.12], [9.6, 8.74, 9.46], [0.29, 10.33, 5.53], [6.16, 5.11, 3.82], [1.15, 4.53, 9.84], [1.67, 7.5, 10.36], [9.32, 10.18, 7.52], [5.86, 5.58, 9.86], [2.62, 3.4, 8.09], [7.41, 5.8, 1.7], [6.17, 5.69, 6.43], [9.91, 5.78, 8.59], [4.21, 2.56, 4.71], [6.04, 7.68, 2.94]], "Si": [[9.48, 0.24, 6.08], [6.47, 4.11, 6.88], [1.92, 7.2, 6.46], [2.32, 3.45, 9.68], [3.74, 4.64, 1.38], [7.52, 1.01, 1.86], [10.25, 4.94, 10.01], [1.85, 8.49, 9.1], [6.61, 10.06, 5.86], [8.54, 6.71, 0.97], [9.06, 5.37, 7.14], [1.64, 8.33, 1.11], [6.62, 8.65, 1.75], [5.47, 0.57, 3.23], [6.04, 6.07, 2.57], [0.55, 5.84, 5.05], [2.63, 10.36, 2.67], [3.36, 2.47, 3.26], [0.98, 0.89, 9.36], [4.34, 9.38, 0.0], [2.22, 2.22, 7.04], [6.85, 7.17, 6.62], [9.07, 10.22, 9.13], [5.0, 1.54, 6.0], [0.85, 5.81, 2.03], [6.37, 7.1, 9.87], [0.42, 2.07, 2.68], [10.3, 10.02, 2.26], [0.85, 9.08, 4.59], [6.03, 0.22, 8.84], [4.68, 4.76, 9.12], [4.25, 7.46, 7.93], [9.24, 2.25, 0.13]]}}, "density": {"method": "The volume that VASP's r²SCAN+rVV10 gave after the learned potential's quench.", "known_error": "It was 4% from the measured density (root mean square) in 45 oxide glasses and dense films.", "g_per_cm3": 2.78}, "thermal_conductivity": {"method": "Calculated by the harmonic theory of Allen and Feldman, in r²SCAN+rVV10 without spin, by our plane-wave PAW DFT code. That relaxed the cell's atoms again at its volume, to 0.003 eV/Å, and found its force constants by perturbation theory, at 500 eV and Γ. They were interpolated to 4×4×4 wavevectors, with the long-ranged forces of the Born charges. A mode's diffusivity sums its couplings to the others by the heat flux, and we gave that sum's delta function a Gaussian's standard deviation of 1.7 meV, which is four spacings of the lower half of the modes. The modes have Bose–Einstein statistics, and the structure is frozen at every temperature. Anharmonicity, the long free paths of sound waves, any electrons' heat and a film's interfaces are left out.", "known_error": "It usually reads low, and it failed its check on films. For about 55 bulk oxide glasses at room temperature, it gave a median 0.8 of the measured value, and 0.65 to 1.1 for eight in ten. About a quarter of those were measured as diffusivities, which we multiplied by our own heat capacities. For 19 oxide and nitride films the median was 0.8 too, but that range was 0.5 to 1.6, and it predicted the changes between one laboratory's films no better than assuming none. In–Zn and In–Ga–Zn oxides read 0.45 to 0.75, and no oxide of Hf or Zr could be checked. Other temperatures are nearly unchecked, and the cold values can be much lower still, as Si₃N₄'s was at 100 K.", "at_300_k_w_per_m_k": 1.08, "along_x_y_and_z_at_300_k_w_per_m_k": [1.21, 0.983, 1.06], "by_temperature_w_per_m_k": {"100 K": 0.436, "150 K": 0.672, "200 K": 0.85, "250 K": 0.984, "300 K": 1.08, "400 K": 1.22, "500 K": 1.31, "600 K": 1.37}}, "dielectric_response": {"method": "Perturbation theory in r²SCAN+rVV10 by our DFT code, on a shifted 2×2×2 mesh, with the ions' part from the harmonic modes at Γ. One soft mode can dominate that part in a cell.", "known_error": "These weren't themselves checked against measurements. In 356 oxide cells both constants were a median 2% above those of a method in VASP, whose static constant erred by about 25% against measured oxides. That one was 1.6 to 1.8 times too high for five of nine films with much La or Zr, and only 0.4 to 0.6 of the four highest measured constants, those of Nb₂O₅, SrTa₂O₆, LaLuO₃ and a bismuth borate.", "electronic_dielectric_constant": 3.01, "static_dielectric_constant": 6.39, "mean_born_charges_e": {"Al": 2.76, "N": -2.16, "O": -1.82, "Si": 3.24}}, "run_times": ["r²SCAN+rVV10 relaxation, perturbation theory with a field and Allen–Feldman sums in our DFT code (100 atoms): 355 s on 16 vCPUs (AMD EPYC)."]}